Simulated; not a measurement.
{"formula": "Zr3NiIr2Al3", "space_group": "P-62m", "property": "orbital make-up of the electronic states", "method": {"name": "r²SCAN, with Löwdin's projections of the states", "program": "our DFT code", "known_error": "In our tests on 61 crystals, our DFT code and VASP agreed within 0.05 eV on a centre and 1 point on a share nine times in ten, but another choice of orbitals often changes a share by 10 to 60% of itself, and typically moves a centre by 0.1 eV, or by 0.3 for an early metal's d and 0.7 for a metal's p."}, "notes": ["Our DFT code projects the states on free atoms' orbitals, made orthogonal by Löwdin's method, and our own script averages over energy, so counts and shares are approximate.", "A shell's centre is the mean energy of the middle 80% of its filled states, over all its element's atoms, and its marks are the means around their 10% and 90% points. Its count includes its share of the bonds, so a formally empty shell has one too.", "Energies are from the Fermi level, and states are counted down to −12 eV, or −17 for Zr 4d and Al 3p. A shell may have gaps between its marks, so its centre is a mean and needn't be a level. Weight in a distant band can pull a mark far out, and the centre too.", "Densities of states are of both spins, and are converged to about 5%, except beside narrow peaks and in dips. Those at the Fermi level are averaged over about 0.1 eV, so beside a steep edge they take in its tail.", "The rest of the states lies in shells that aren't named, such as most elements' outer s, or in no orbital, as between the atoms. Most metals' empty p shells aren't projected on, so their neighbours' counts and shares take in part of that weight.", "These states are calculated without spin–orbit coupling, which would split Ir 5d."], "values": {"filled_shells": {"Zr 4d": {"electrons_per_atom": 3.0, "centre_eV": -2.76, "lower_mark_eV": -5.4, "upper_mark_eV": -0.5}, "Ni 3d": {"electrons_per_atom": 8.9, "centre_eV": -2.3, "lower_mark_eV": -3.4, "upper_mark_eV": -1.2}, "Ir 5d": {"electrons_per_atom": 8.0, "centre_eV": -3.28, "lower_mark_eV": -4.6, "upper_mark_eV": -1.6}, "Al 3p": {"electrons_per_atom": 2.3, "centre_eV": -3.15, "lower_mark_eV": -6.4, "upper_mark_eV": -0.5}}, "states_at_the_fermi_level_per_eV_per_atom": 0.42, "mean_states_per_eV_per_atom_in_ranges_from_the_fermi_level": {"−1.5 to 0 eV": 0.6, "−0.3 to 0 eV": 0.39, "0 to 0.3 eV": 0.45, "0 to 1.5 eV": 0.53}, "shares_at_the_fermi_level_percent": {"Zr 4d": 38, "Al 3p": 23, "Ir 5d": 21, "Ni 3d": 8, "the rest": 11}, "states_at_the_fermi_level_per_eV_per_atom_of_its_element": {"Zr 4d": 0.47, "Ni 3d": 0.29, "Ir 5d": 0.39, "Al 3p": 0.29}}, "structure": {"cell": {"a": 7.117, "c": 3.452}, "sites": [["Zr", "3f", 0.404, 0, 0], ["Ni", "1a", 0, 0, 0], ["Ir", "2d", "1/3", "2/3", 0.5], ["Al", "3g", 0.7535, 0, 0.5]], "relaxed_in": "r²SCAN", "starting_structure": "a calculated one from the Open Quantum Materials Database"}, "ground_state": {"method": "r²SCAN", "program": "our DFT code", "energy_above_hull_meV_per_atom": 12, "magnetic_order": "none"}, "notes_on_the_results": {"notes": ["Within 1.5 eV of the Fermi level the density of states, per eV and atom and averaged over about 0.1 eV, is highest (0.93) at +1.45 eV. Within 1.5 eV of the Fermi level it is lowest (0.19) at +0.45 eV."]}, "run_times": {"this_property": ["Our DFT code, r²SCAN single point with density of states (9 atoms, 360 k-points, 2,299-point k-mesh for the density of states): 19 s on 16 vCPUs (AMD EPYC)."]}}